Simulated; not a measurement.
{"formula": "Ru2CuAl3", "space_group": "Cmmm", "property": "relaxed structure and formation energy", "method": {"name": "r²SCAN", "program": "dft", "known_error": "On alloys and other crystals with few anions or none in our tests, it missed measured formation enthalpies by 0.05 eV per atom and volumes by 1.5% on average. Its competing phases and elements may have used one too. Put on one zero, their energies agreed within 0.13 meV per atom in nine of ten, but about one magnetic run in fifty ended in another state."}, "notes": ["A learned potential took the relaxation's first steps, and DFT finished it. No distortion of lower symmetry was looked for, except any that an order of spins or orbitals brings, so the crystal may be unstable against one.", "The hull is built from a list of measured and predicted phases of these elements, in the same method. Most of those were relaxed by a learned potential and then loosely by DFT, which in a few left the potential's cell as it was.", "In our tests the cohesive energies of 22 transition metals missed by 0.4 eV per atom on average, and a compound carries its elements' errors in proportion.", "The states at the Fermi level are averaged over about 0.1 eV.", "A label such as Al1 counts that element's sites, in the structure's order.", "The formation energy is relative to hcp Ru, fcc Cu and fcc Al.", "Our list of phases has no other structure of this formula, so none was compared."], "values": {"formation_energy_eV_per_atom": -0.665, "energy_above_hull_meV_per_atom": 0, "cohesive_energy_eV_per_atom": 5.21, "band_gap_eV": 0.0, "states_at_fermi_level_per_eV_per_atom": 0.32, "unenhanced_sommerfeld_coefficient_mJ_per_K2_per_mol_of_atoms": 0.76, "density_g_per_cm3": 7.32, "volume_Å3_per_atom": 13.11, "magnetic_order": "none", "dimensions_of_bonding": 3, "is_polar": false, "nearest_neighbours_Å": {"Ru–Al": 2.5, "Cu–Al": 2.57}, "neighbours": {"Ru": "8 Al (2 at 2.50, 4 at 2.57 and 2 at 2.59 Å), 2 Cu at 2.86 Å and 4 Ru (2 at 3.05 and 2 at 3.07 Å)", "Cu": "8 Al (4 at 2.57 and 4 at 2.65 Å), 4 Ru at 2.86 Å and 2 Cu at 3.05 Å", "Al1": "4 Ru at 2.50 Å, 4 Cu at 2.57 Å and 6 Al (4 at 3.00 and 2 at 3.05 Å)", "Al2": "6 Ru (4 at 2.57 and 2 at 2.59 Å), 2 Cu at 2.65 Å and 6 Al (2 at 2.81, 2 at 3.00 and 2 at 3.05 Å)"}, "lowest_mixture_of_other_formulas": [{"formula": "Ru3CuAl4", "space_group": "Pmmm", "share_of_atoms": 0.754, "formation_energy_eV_per_atom": -0.694, "structure_is_from": "Alexandria"}, {"formula": "RuAl2", "space_group": "Fddd", "share_of_atoms": 0.152, "formation_energy_eV_per_atom": -0.769, "structure_is_from": "the Materials Project"}, {"formula": "Cu10Al3", "space_group": "P6_3/m", "share_of_atoms": 0.094, "formation_energy_eV_per_atom": -0.188, "structure_is_by_analogy": true}], "energy_above_that_mixture_meV_per_atom": -8}, "structure": {"cell": {"a": 4.127, "b": 12.504, "c": 3.049}, "sites": [["Ru", "4i", 0, 0.3411, 0], ["Cu", "2a", 0, 0, 0], ["Al", "2c", 0.5, 0, 0.5], ["Al", "4j", 0, 0.1737, 0.5]], "relaxed_in": "r²SCAN", "before_relaxation": {"source": "a calculated one from the Alexandria database", "space_group": "Cmmm", "cell": {"a": 4.166, "b": 12.636, "c": 3.07}, "sites": [["Ru", "4i", 0, 0.3411, 0], ["Cu", "2a", 0, 0, 0], ["Al", "2c", 0.5, 0, 0.5], ["Al", "4j", 0, 0.1737, 0.5]]}}, "notes_on_the_results": {"notes": ["The relaxed crystal is itself among the listed phases, one from Alexandria.", "No lower state came from starting with parallel spins."]}, "run_times": {"relaxation_and_ground_state": ["The learned potential PET-MAD, first guess at the structure, which DFT may not use (6 atoms): 14 s on 4 vCPUs (Intel Xeon).", "r²SCAN single point, 4 runs (6 atoms): from 4 s (384 k-points, light settings) to 7 s (384 k-points, spin-polarised, light settings) on 4 vCPUs (Intel Xeon 6975P-C), summing to 24 s.", "r²SCAN single point (6 atoms, 384 k-points, spin-polarised, light settings): 3 s on 16 vCPUs (AMD EPYC).", "r²SCAN relaxation (6 atoms, 480 k-points, 5 steps): 12 s on 4 vCPUs (Intel Xeon Platinum 8488C).", "r²SCAN single point with band energies (6 atoms, 560 k-points, bands at 432 k-points): 6 s on 16 vCPUs (AMD EPYC).", "Together these used 5.7 vCPU-minutes."]}}